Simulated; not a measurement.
{"formula": "Y6CO5", "space_group": "C2/m", "property": "plasma frequency and Fermi velocity", "method": {"name": "r²SCAN", "program": "The DFT code and BoltzTraP2 26.3.1", "known_error": "In our tests on 28 metals, its plasma frequencies missed the measured ones by 13% in the median and were mostly too high, most of all in the magnets Fe and FeSn, at 1.7 and 2.6 times the measured."}, "notes": ["BoltzTraP2 interpolated the bands from 2796 irreducible k-points. The sums over the Fermi surface are at 300 K, without spin–orbit coupling. The plasma frequency is Drude's, unscreened. All electrons are taken to have one mean free path λ, which isn't calculated. Correlations that make electrons heavier are left out."], "values": {"plasma_frequency_eV": 5.4, "rms_fermi_velocity_1e5_m_per_s": 7.72, "resistivity_times_mean_free_path_1e-16_ohm_m2": 13.5, "lowest_plasma_frequency_eV": 5.25, "highest_plasma_frequency_eV": 5.57, "resistivity_times_mean_free_path_along_best_axis_1e-16_ohm_m2": 12.8, "resistivity_times_mean_free_path_along_worst_axis_1e-16_ohm_m2": 14.1}, "structure": {"cell": {"a": 5.931, "b": 10.283, "c": 5.945, "beta": 109.42}, "sites": [["Y", "4i", 0.2473, 0, 0.7542], ["Y", "8j", 0.2464, 0.1643, 0.2463], ["C", "2a", 0, 0, 0], ["O", "2d", 0, 0.5, 0.5], ["O", "4g", 0, 0.333, 0], ["O", "4h", 0, 0.1641, 0.5]], "relaxed_in": "r²SCAN", "starting_structure": "a calculated one from the Alexandria database"}, "ground_state": {"method": "r²SCAN", "program": "dft", "energy_above_hull_meV_per_atom": 83, "magnetic_order": "none"}, "notes_on_the_results": {"notes": ["The plasma frequency is 5.57 eV at 8° from a, 5.38 along b and 5.25 at 8° from the normal to the ab plane, with a root mean square of 5.40. On their own k-mesh, these sums have 0.27 states per eV and atom at the Fermi level.", "The resistivity times λ is 12.8 × 10⁻¹⁶ Ω m² at 4° from the normal to the bc plane, 13.6 along b and 14.1 at 4° from c, with a harmonic mean of 13.5."]}, "run_times": {"this_property": ["r²SCAN single point with band energies, 8 runs (12 atoms, 294 k-points): from 11 s (bands at 366 k-points) to 22 s (bands at 950 k-points) on 16 vCPUs (AMD EPYC), summing to 2.1 min.", "BoltzTraP2, band interpolation and Boltzmann transport, 4 runs (12 atoms): from 8 s (6 bands, 150 irreducible k-points) to 40 s (6 bands, 2,796 irreducible k-points) on 4 vCPUs (Intel Xeon), summing to 66 s.", "Together these used 37 vCPU-minutes."]}}